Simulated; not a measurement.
{"formula": "Si", "crystal": "Si", "space_group": "Fd-3m", "property": "how much a point defect lowers the lattice thermal conductivity", "of": {"defect": "Mo on Si's site", "site": "8a (0.125, 0.125, 0.125)", "charge": -1, "unpaired_electrons": 1, "guest's_distance_from_that_site_in_r²SCAN_Å": 0.0, "masses_amu": {"Mo": 96.0, "Si": 28.1}, "1e20_per_cm3_as_percent_of_the_atoms": 0.2}, "series": ["Defects on Si's site in Si, at a charge of −1, as scatterers of heat", "Mo on Si's site in Si, at each charge, as a scatterer of heat", "Mo on Si's site in different crystals, at a charge of −1, as a scatterer of heat"], "method": {"programs": "VASP 6.6.1 for the forces, phono3py 4.13 for three-phonon scattering and the Boltzmann equation, FourPhonon 1.3 for four-phonon scattering, and our own scripts for the sum over the three lowest branches, isotope scattering (by Tamura's formula), relaxations, force constants and T-matrix", "steps": ["The defect's spin and starting structure were taken from a separate search of ours in VASP, among several structures. By that search's energies in r²SCAN, set against HSE06's band edges, this is its stable charge for Fermi levels from 1.12 to 1.14 eV above the valence-band top, in a gap of 1.14 eV.", "It was relaxed in r²SCAN in supercells of 64 and 216 sites, and from r²SCAN's structure in HSE06 and in PBEsol in 64, each at that method's own lattice constants, in a uniform background charge, with its spin held. Since one k-point can distort a defect in the small supercell, r²SCAN relaxed it there with 4 symmetric ones, and the force that one alone then leaves was taken out of the other two methods' relaxations. Its distances and stretching constants are given for the large supercell in r²SCAN, and for the small one in the other two. ", "In each of those, force constants were calculated for the guest and its first neighbours, and for any far-moved or spin-bearing atoms and their neighbours, by moves of ±0.02 Å, with symmetry used for equivalent atoms. In r²SCAN's small supercell that was done for the nearest 17 atoms, out to about the second neighbours, and every method takes the outer ones' part from there. HSE06 and PBEsol take the change from the small supercell to the large one from r²SCAN. Further out, to about 11 Å, the change in the force constants comes from the defect's strain and the pure crystal's third-order constants.", "Each phonon's rate of scattering is the T-matrix's, which holds to all orders for one defect in an endless crystal (after Mingo and others, 2010). It's averaged over the defect's orientations, multiplied by the concentration, and added to the phonon's other rates. A rate that is given for a frequency is a weighted mean over the phonons within about 12% of it, each scaled to it as the fourth power (or within about 20% and as the square, for the pure crystal's). So near a sharp resonance it can be far from the rate at that very frequency. Mass and bonds interfere, so their separate parts don't add up to the whole. A resonance here is a frequency at which one scattering channel's phase shift rises through an odd multiple of π/2, where that channel scatters as strongly as it can. It may be sharp or very broad, and is counted only if the shift goes on by at least 0.1π before it falls back. The shifts are found with the crystal's spectrum smoothed over about 0.2% of its highest frequency, so a resonance that needs a sharper feature of that spectrum, such as a flat band's edge, isn't counted. In 200 tests on coarser grids of frequencies and wavevectors, 96% gave the same result within 3%. In the others the lowest resonance moved by up to 60%, or was found on only one grid.", "The pure crystal was relaxed in each method, at 0 K and with no thermal expansion. HSE06's was relaxed in r²SCAN with the hybrid's change in the forces and stress added, as found in a supercell of 64 atoms.", "Its harmonic force constants come from moving each atom by ±0.02 Å, in r²SCAN in a supercell of 216 atoms. HSE06's and PBEsol's are those, plus the method's own difference from r²SCAN in 64 atoms. Each supercell has one k-point, away from Γ, and a cutoff of 420 eV.", "Its third- and fourth-order constants were fitted to the forces in small, randomly shaken supercells, in r²SCAN and in PBEsol. HSE06 has no fit of its own. It takes r²SCAN's, with the third order multiplied by 1.02, the ratio of the two methods' cubic forces in one shaken supercell.", "The conductivity is the lattice's alone, with three-phonon, four-phonon and natural isotope scattering, and is a mean over directions unless one is named. Relaxation times were summed over a mesh of 29,791 wavevectors, except in the three lowest branches, which our own script summed over 6,000 distinct ones that crowd towards Γ. There the three- and four-phonon rates are interpolated, with the three-phonon ones near Γ calculated on meshes two and four times as fine. For longer waves than were calculated, both are taken to fall as the square of the frequency. What the full solution of the Boltzmann equation adds to the relaxation times' result was taken from a mesh of 9,261 wavevectors, and the tunnelling between branches was added."], "known_error": "This method missed our pass mark against measurements at 300 K. For 11 impurities that give few free carriers, r²SCAN's added thermal resistivity is typically off by a factor of 1.6, either way, where the mark was 1.5. The worst three are off by 2.5 to 3, and the conductivity itself typically by 22%. Of 21 pairs of their samples that differ clearly, 15 are in the right order. A twelfth impurity gave no result. It's much worse for dopants that give free carriers. For five in Si, 3C-SiC and GaN, the measured added resistivity is typically four times r²SCAN's, and can be far more, probably because the carriers' own scattering is left out. So these values aren't those of a crystal with that many free carriers. The change in the force constants is cut off beyond the nearest atoms, in every method alike. Against r²SCAN's own forces for a frozen sound wave, on ten dopants, that put the bonds' part of the scattering off by about 10% in the middle of the acoustic band, and by a typical factor of 1.5 (2.7 at worst) at the lowest frequencies tested, either way. Against published calculations of 12 defects, r²SCAN's added resistivity is within 40% for nine. For three shallow dopants it's about two to four times smaller than theirs, which we haven't explained."}, "results": {"r²SCAN": {"mean_conductivity_at_300_K_without_free_carriers_W_per_m_K": {"pure": 159, "1e17 per cm³": 158, "1e18 per cm³": 152, "1e19 per cm³": 126, "1e20 per cm³": 68.1, "1e21 per cm³": 22.2}, "defects_per_cm3_that_lower_it_by": {"a tenth": 3.3e+18, "half": 6.6e+19}, "with_1e20_defects_per_cm3": {"fall_at_300_K_percent": 57, "added_thermal_resistivity_at_300_K_m_K_per_kW": 8.4, "conductivity_at_300_K_with_part_of_the_scattering_W_per_m_K": {"the change of mass alone": 82.2, "the change of the bonds alone": 97.1}, "other_conductivities_W_per_m_K": {"at 200 K": {"pure": 285, "with_defects": 95.4}, "at 400 K": {"pure": 110, "with_defects": 54.6}, "at 600 K": {"pure": 67.1, "with_defects": 39.3}, "with boundaries that limit free paths to 20 nm, at 300 K": {"pure": 17.9, "with_defects": 13.0}, "with boundaries that limit free paths to 100 nm, at 300 K": {"pure": 46.2, "with_defects": 24.1}, "with boundaries that limit free paths to 1000 nm, at 300 K": {"pure": 95.0, "with_defects": 37.2}}, "below_which_half_of_the_heat_is_carried_by_relaxation_times_at_300_K": {"frequency_THz": {"pure": 3.1}, "free_path_nm": {"pure": 370}}, "mean_scattering_rates_of_phonons_at_300_K_per_ns": {"1 THz": {"by_the_defects": 0.32, "by_their_mass_alone": 0.17, "by_their_bonds_alone": 0.13, "in_the_pure_crystal": 0.95}, "1.5 THz": {"by_the_defects": 2.1, "by_their_mass_alone": 1.1, "by_their_bonds_alone": 0.66, "in_the_pure_crystal": 2.5}, "2 THz": {"by_the_defects": 15, "by_their_mass_alone": 5.4, "by_their_bonds_alone": 2.1, "in_the_pure_crystal": 5.5}, "3 THz": {"by_the_defects": 160, "by_their_mass_alone": 150, "by_their_bonds_alone": 24, "in_the_pure_crystal": 14}, "4 THz": {"by_the_defects": 140, "by_their_mass_alone": 94, "by_their_bonds_alone": 150, "in_the_pure_crystal": 41}, "6 THz": {"by_the_defects": 110, "by_their_mass_alone": 52, "by_their_bonds_alone": 99, "in_the_pure_crystal": 53}}}, "lowest_resonance": {"frequency_THz": 2.6}, "the_guest's_neighbours": [{"to": "4 Si", "distance_Å": 2.41, "stretching_constant_eV_per_Å2": 10.0}], "Si's_neighbours_in_the_pure_crystal": [{"to": "4 Si", "distance_Å": 2.36, "stretching_constant_eV_per_Å2": 7.8}], "principal_stiffnesses_against_moving_that_atom_alone_eV_per_Å2": {"Mo": [14.6, 16.3, 16.3], "Si in the pure crystal": [13.8, 13.8, 13.8]}}, "HSE06": {"mean_conductivity_at_300_K_without_free_carriers_W_per_m_K": {"pure": 167, "1e17 per cm³": 167, "1e18 per cm³": 161, "1e19 per cm³": 133, "1e20 per cm³": 71.4, "1e21 per cm³": 23.1}, "defects_per_cm3_that_lower_it_by": {"a tenth": 3.2e+18, "half": 6.5e+19}, "with_1e20_defects_per_cm3": {"fall_at_300_K_percent": 57, "added_thermal_resistivity_at_300_K_m_K_per_kW": 8.0, "conductivity_at_300_K_with_part_of_the_scattering_W_per_m_K": {"the change of mass alone": 86.1, "the change of the bonds alone": 102}, "other_conductivities_W_per_m_K": {"at 200 K": {"pure": 302, "with_defects": 100}, "at 400 K": {"pure": 116, "with_defects": 57.3}, "at 600 K": {"pure": 70.9, "with_defects": 41.4}, "with boundaries that limit free paths to 20 nm, at 300 K": {"pure": 18.1, "with_defects": 13.1}, "with boundaries that limit free paths to 100 nm, at 300 K": {"pure": 46.6, "with_defects": 24.4}, "with boundaries that limit free paths to 1000 nm, at 300 K": {"pure": 97.0, "with_defects": 38.0}}, "below_which_half_of_the_heat_is_carried_by_relaxation_times_at_300_K": {"frequency_THz": {"pure": 3.0}, "free_path_nm": {"pure": 440}}, "mean_scattering_rates_of_phonons_at_300_K_per_ns": {"1 THz": {"by_the_defects": 0.32, "by_their_mass_alone": 0.17, "by_their_bonds_alone": 0.14, "in_the_pure_crystal": 0.88}, "1.5 THz": {"by_the_defects": 2.1, "by_their_mass_alone": 1.1, "by_their_bonds_alone": 0.68, "in_the_pure_crystal": 2.3}, "2 THz": {"by_the_defects": 14, "by_their_mass_alone": 5.3, "by_their_bonds_alone": 2.2, "in_the_pure_crystal": 5.0}, "3 THz": {"by_the_defects": 180, "by_their_mass_alone": 160, "by_their_bonds_alone": 22, "in_the_pure_crystal": 13}, "4 THz": {"by_the_defects": 150, "by_their_mass_alone": 93, "by_their_bonds_alone": 160, "in_the_pure_crystal": 39}, "6 THz": {"by_the_defects": 110, "by_their_mass_alone": 52, "by_their_bonds_alone": 93, "in_the_pure_crystal": 56}}}, "lowest_resonance": {"frequency_THz": 2.6}, "the_guest's_neighbours": [{"to": "4 Si", "distance_Å": 2.4, "stretching_constant_eV_per_Å2": 10.2}], "Si's_neighbours_in_the_pure_crystal": [{"to": "4 Si", "distance_Å": 2.35, "stretching_constant_eV_per_Å2": 8.1}], "principal_stiffnesses_against_moving_that_atom_alone_eV_per_Å2": {"Mo": [14.6, 16.7, 16.7], "Si in the pure crystal": [14.3, 14.3, 14.3]}}, "PBEsol": {"no_result": "Relaxed in PBEsol, in the small supercell, its highest filled level lies only 0.07 eV below the lowest empty one of that spin. Its vibrations would then mix those levels, which force constants don't describe."}}, "agreement": "At 300 K, 1e20 of these defects per cm³ lower the mean conductivity by 57% in r²SCAN and 57% in HSE06. So the methods agree closely on the added resistivity, whose largest value is 1.04 times the smallest. Beside that of the Si that it replaces, the guest's mean stiffness is 14% higher in r²SCAN and 12% higher in HSE06. In r²SCAN and HSE06 the changes of mass and of the bonds scatter about equally. The lowest resonance is at 2.6 THz in r²SCAN and 2.6 THz in HSE06.", "structure": {"host": {"cell_in_Å": {"r²SCAN": {"a": 5.44}, "HSE06": {"a": 5.432}, "PBEsol": {"a": 5.436}}, "sites_in_r²SCAN": [["Si", "8a", 0.125, 0.125, 0.125]], "origin_choice": 2, "starting_structure": "a measured one from the Crystallography Open Database"}, "the_guest's_place_in_r²SCAN_as_fractions_of_the_cell": [0.125, 0.125, 0.125], "nearby_atoms_in_r²SCAN_in_Å_from_the_guest_with_x_along_a_and_y_in_the_plane_of_a_and_b": [["Mo", 0.0, 0.0, 0.0], ["Si", 1.4, -1.38, 1.4], ["Si", 1.4, 1.38, -1.4], ["Si", -1.4, 1.38, 1.4], ["Si", -1.4, -1.38, -1.4], ["Si", -0.01, 2.74, 2.73], ["Si", -0.01, -2.74, -2.73], ["Si", -2.73, -2.74, -0.01], ["Si", -2.73, -0.01, 2.73], ["Si", 2.73, 2.74, -0.01], ["Si", 2.73, -0.01, -2.73], ["Si", 0.01, 2.74, -2.73], ["Si", -2.73, 0.01, -2.73], ["Si", -2.73, 2.74, 0.01], ["Si", 0.01, -2.74, 2.73], ["Si", 2.73, -2.74, 0.01], ["Si", 2.73, 0.01, 2.73]]}, "notes": {"on all the methods": ["These values are for this defect alone, spread at random, with no clusters or precipitates. The higher concentrations may be far more than the crystal can dissolve.", "A charged defect comes with free carriers or with other defects that balance its charge, and their own scattering is left out, as is any heat that carriers conduct. For a shallow dopant, the free carriers can scatter more than the dopant does.", "Scattering by the defect's spin, or by its hopping between equivalent distortions, is left out.", "Spin–orbit coupling is left out.", "In r²SCAN, the added resistivity at 1e20 per cm³ changes by 2.5% without the finest mesh of wavevectors, by relaxation times, and by 3% if the second neighbours' own force constants come from the strain alone.", "In the small supercell, one k-point leaves a force of up to 0.23 eV/Å in r²SCAN on the structure that was relaxed with several. So the defect feels its periodic images strongly there, and the other methods' differences from r²SCAN are less sure.", "The pure crystal's own force constants and scattering rates were calculated once beforehand, in 83 core-hours, which the runs below leave out.", "VASP prints its BRMIX warning once in a charged cell's first, rough run, since that starts from neutral atoms' density. That one is harmless."], "on r²SCAN": ["Its highest filled level lies only 0.27 eV below the lowest empty one of that spin. The force constants are sensitive to that gap, and phonons may also scatter by exciting the electrons, which is left out.", "Left free, it lost some of the symmetry of r²SCAN's structure in the small supercell, but gained only 2 meV by that. The single k-point lacks that symmetry too and is the likely cause, so it was relaxed again with the symmetry held, and that is the structure used."], "on HSE06": ["Force constants that should be equal differ from their mean by up to 0.65 eV/Å², or 4.6% of a host atom's stiffness, so they are rough."]}, "run_times": ["r²SCAN relaxation in VASP, 4 runs (64 to 216 atoms): 294 to 2,068 s each on 32 vCPUs (AMD EPYC, Intel Xeon).", "r²SCAN relaxation in VASP (64 atoms): 75 s on 16 vCPUs (AMD EPYC).", "r²SCAN force constants in VASP, 4 runs (64 atoms): 1,191 to 5,932 s each on 16 vCPUs (AMD EPYC, Intel Xeon).", "the change in the force constants, and the supercell's stability, 5 runs: 2 s each on 4 vCPUs (AMD EPYC).", "r²SCAN force constants in VASP, 2 runs (216 atoms): 2,463 to 5,425 s each on 32 vCPUs (AMD EPYC, Intel Xeon).", "the T-matrix, and the Boltzmann equation in phono3py, 2 runs: 366 to 433 s each on 16 vCPUs (AMD EPYC, Intel Xeon).", "the scattering's phase shifts, for any resonances, 2 runs: 57 to 76 s each on 16 vCPUs (AMD EPYC, Intel Xeon).", "HSE06 relaxation in VASP (64 atoms): 948 s on 16 vCPUs (Intel Xeon).", "HSE06 single point, with the orbitals' phases, in VASP (64 atoms): 367 s on 16 vCPUs (Intel Xeon).", "HSE06 force constants in VASP, 5 runs (64 atoms): 1,818 to 11,766 s each on 16 vCPUs (AMD EPYC).", "PBEsol relaxation in VASP, 3 runs (64 atoms): 86 to 518 s each on 16 vCPUs (AMD EPYC, Intel Xeon)."]}